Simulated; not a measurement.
{"material": "monolayer h-BN on graphite", "family": "monolayer boron nitride on conductors", "design": {"channel": "h-BN", "contact": "graphite", "face": null}, "system": "monolayer h-BN on graphite", "channel": "h-BN", "contact": "graphite", "contact_structure": "Bernal", "contact_face": "(0001)", "method": "One unstrained sheet on a slab of the contact, relaxed in r²SCAN+rVV10 by our DFT code, with 0.1 eV of Gaussian smearing, from a structure that the learned potential PET-MAD had chosen and relaxed. The free sheet's HSE06 band edges, with spin–orbit shifts from r²SCAN in VASP, are placed by the electrostatic potential at the sheet's innermost atoms. The values are the cells' weighted mean.", "check_against_measurements": {"summary": "Against published spectra on nine clean conductors (graphite, and faces of Cu, Ni, Pt, Ir, Rh and Ru, such as those of Fernandez et al.), the hole barriers were all too low, by 0.49 eV on average. The change from one contact to another was 0.40 eV off (root mean square), against 0.93 for predicting no change, or 0.39 against 0.52 without Ni. Rh counts at the upper of its two bands, and Ru at an upper band that was read by eye from a figure of Brugger et al. (2008). With the value that they state, the change is 1.14 eV off, against 1.44. A tenth measured contact gave no result. The other properties, the metallic compounds and the layered conductors but graphite weren't compared. These figures are from single relaxations, with no second start close to the contact.", "properties": {"hole barrier": {"bar": "missed, with an error in a change of 1.14 eV if Ru counts at its source's own value, against a bar of 0.40 and 1.44 for predicting no change, though the least resolved change rests on the 0.40 eV that its upper band gives", "least_change_taken_as_resolved": "0.4 eV"}}}, "known_limit": "A grown sheet's large moiré, with its tightly and loosely bound regions, isn't represented. Free h-BN's calculated conduction edge lies at Γ and near the vacuum level, so it is probably a diffuse state outside the sheet, which a contact would move. It was shifted rigidly all the same. The barrier to the sheet's own band at K is about 0.5 eV higher. The relaxation finds one minimum, from a learned potential's choice, though the sheet may have both a close one and a distant one.", "limits": "This is an ideal, clean and static contact to an undoped sheet, unlike a metal that is evaporated straight onto one. The free sheet's edges are moved rigidly, which leaves out the contact's screening of the gap and the mixing of their states. Barriers read from transistors can be far lower. Only pure Fe, Co and Ni have spin, and no charge density wave is looked for. The sheet can shift one thin slab's work function by up to about 0.3 eV.", "caution": "Some of these results are doubtful; see the notes after them.", "definitions": "The electron barrier is the sheet's conduction edge less the Fermi level, and the hole barrier the Fermi level less its valence edge. The spacing is between the two facing planes of atoms. The work of separation parts the two without letting either relax.", "free_sheet": {"structure": "honeycomb", "lattice_A": [2.499, 2.499], "ionisation_energy_eV": 6.576, "electron_affinity_eV": 0.955}, "values": {"electron_barrier_eV": 3.444, "hole_barrier_eV": 2.177, "work_function_of_slab_underside_eV": 4.311, "vacuum_level_change_on_adding_sheet_eV": 0.126, "rigid_work_of_separation_J_per_m2": 0.347, "spacing_between_outer_planes_A": 3.341}, "cells": [{"contact_thickness": "3 layers", "contact_strains": [0.018, 0.018], "area_A2": 5.41, "weight": 0.549, "values": {"electron_barrier_eV": 3.616, "hole_barrier_eV": 2.005, "work_function_of_slab_underside_eV": 4.471, "vacuum_level_change_on_adding_sheet_eV": 0.139, "rigid_work_of_separation_J_per_m2": 0.36, "spacing_between_outer_planes_A": 3.297}, "largest_force_eV_per_A": 0.005, "structure_from_learned_potential": {"cell_A": [[2.499, 0.0, 0.0], [-1.25, 2.165, 0.0], [0.0, 0.0, 24.783]], "symbols": ["B", "N", "C", "C", "C", "C", "C", "C"], "positions_A": [[-0.13, 2.918, 17.783], [-0.13, 4.361, 17.783], [-0.13, 1.451, 14.352], [-0.13, 2.894, 14.351], [0.0, 0.0, 10.699], [1.25, 0.722, 10.699], [0.0, 0.0, 7.0], [0.0, 1.443, 7.0]]}, "structure_after_dft": {"cell_A": [[2.499, 0.0, 0.0], [-1.25, 2.165, 0.0], [0.0, 0.0, 24.783]], "symbols": ["B", "N", "C", "C", "C", "C", "C", "C"], "positions_A": [[-0.123, 2.911, 17.446], [-0.123, 4.354, 17.448], [-0.102, 1.465, 14.15], [-0.102, 2.908, 14.15], [0.0, 0.0, 10.799], [1.25, 0.722, 10.799], [0.0, 0.0, 7.432], [0.0, 1.443, 7.432]]}}, {"contact_thickness": "3 layers", "contact_strains": [-0.0219, -0.0219], "area_A2": 64.92, "weight": 0.451, "values": {"electron_barrier_eV": 3.234, "hole_barrier_eV": 2.387, "work_function_of_slab_underside_eV": 4.115, "vacuum_level_change_on_adding_sheet_eV": 0.11, "rigid_work_of_separation_J_per_m2": 0.331, "spacing_between_outer_planes_A": 3.394}, "largest_force_eV_per_A": 0.001, "structure_from_learned_potential": {"cell_A": [[0.0, 8.658, 0.0], [-7.498, -4.329, 0.0], [0.0, 0.0, 24.952]], "symbols": ["B", "N", "B", "N", "B", "N", "B", "N", "B", "N", "B", "N", "B", "N", "B", "N", "B", "N", "B", "N", "B", "N", "B", "N", "C", "C", "C", "C", "C", "C", "C", "C", "C", "C", "C", "C", "C", "C", "C", "C", "C", "C", "C", "C", "C", "C", "C", "C", "C", "C", "C", "C", "C", "C", "C", "C", "C", "C", "C", "C", "C", "C", "C", "C", "C", "C", "C", "C", "C", "C", "C", "C", "C", "C", "C", "C", "C", "C", "C", "C", "C", "C", "C", "C", "C", "C", "C", "C", "C", "C", "C", "C", "C", "C", "C", "C", "C", "C", "C", "C", "C", "C"], "positions_A": [[-11.542, -0.365, 17.951], [-11.542, 1.078, 17.945], [-9.042, -0.365, 17.95], [-9.042, 1.078, 17.942], [-10.292, 1.799, 17.949], [-10.292, 3.243, 17.941], [-11.542, 3.964, 17.95], [-11.542, 5.407, 17.944], [-7.792, 1.799, 17.947], [-7.793, 3.242, 17.938], [-9.042, 3.964, 17.946], [-9.042, 5.407, 17.942], [-10.292, 6.129, 17.95], [-10.292, 7.572, 17.945], [-5.293, 1.799, 17.95], [-5.293, 3.242, 17.944], [-6.543, 3.964, 17.948], [-6.543, 5.407, 17.944], [-7.792, 6.128, 17.95], [-7.793, 7.572, 17.946], [-5.293, 6.129, 17.952], [-5.293, 7.572, 17.947], [-6.543, 8.293, 17.952], [-6.543, 9.736, 17.943], [0.074, 0.025, 14.425], [-0.503, 2.356, 14.415], [-2.234, 0.691, 14.421], [-3.964, -0.974, 14.414], [-5.694, -2.639, 14.413], [-1.08, 4.687, 14.42], [-2.811, 3.022, 14.42], [-4.541, 1.357, 14.418], [-6.271, -0.308, 14.411], [-1.657, 7.018, 14.425], [-3.387, 5.353, 14.42], [-5.118, 3.688, 14.423], [-6.848, 2.023, 14.424], [-6.463, 3.355, 14.425], [-7.04, -2.972, 14.416], [-1.272, -0.308, 14.425], [-3.002, 6.685, 14.419], [-4.733, 5.02, 14.418], [-0.119, 3.688, 14.414], [-1.849, 2.023, 14.42], [-3.579, 0.358, 14.418], [-5.31, -1.307, 14.409], [-0.695, 6.019, 14.424], [-2.426, 4.354, 14.421], [-4.156, 2.689, 14.422], [-5.886, 1.024, 14.418], [0.0, 0.0, 10.847], [-0.577, 2.331, 10.847], [-2.307, 0.666, 10.847], [-4.037, -0.999, 10.847], [-5.768, -2.664, 10.847], [-1.154, 4.662, 10.847], [-2.884, 2.997, 10.847], [-4.614, 1.332, 10.847], [-6.345, -0.333, 10.847], [-1.73, 6.993, 10.847], [-3.461, 5.328, 10.847], [-5.191, 3.663, 10.847], [-6.922, 1.998, 10.847], [-0.384, 7.326, 10.847], [-0.961, 0.999, 10.847], [-2.692, -0.666, 10.847], [-4.422, -2.331, 10.847], [-6.152, 4.662, 10.847], [-1.538, 3.33, 10.847], [-3.268, 1.665, 10.847], [-4.999, 0.0, 10.847], [-6.729, -1.665, 10.847], [-2.115, 5.661, 10.847], [-3.845, 3.996, 10.847], [-5.576, 2.331, 10.847], [-7.306, 0.666, 10.847], [0.0, 0.0, 7.0], [-0.577, 2.331, 7.0], [-2.307, 0.666, 7.0], [-4.037, -0.999, 7.0], [-5.768, -2.664, 7.0], [-1.154, 4.662, 7.0], [-2.884, 2.997, 7.0], [-4.614, 1.332, 7.0], [-6.345, -0.333, 7.0], [-1.73, 6.993, 7.0], [-3.461, 5.328, 7.0], [-5.191, 3.663, 7.0], [-6.922, 1.998, 7.0], [-6.537, 3.33, 7.0], [-7.114, -2.997, 7.0], [-1.346, -0.333, 7.0], [-3.076, 6.66, 7.0], [-4.807, 4.995, 7.0], [-0.192, 3.663, 7.0], [-1.923, 1.998, 7.0], [-3.653, 0.333, 7.0], [-5.383, -1.332, 7.0], [-0.769, 5.994, 7.0], [-2.499, 4.329, 7.0], [-4.23, 2.664, 7.0], [-5.96, 0.999, 7.0]]}, "structure_after_dft": {"cell_A": [[0.0, 8.658, 0.0], [-7.498, -4.329, 0.0], [0.0, 0.0, 24.952]], "symbols": ["B", "N", "B", "N", "B", "N", "B", "N", "B", "N", "B", "N", "B", "N", "B", "N", "B", "N", "B", "N", "B", "N", "B", "N", "C", "C", "C", "C", "C", "C", "C", "C", "C", "C", "C", "C", "C", "C", "C", "C", "C", "C", "C", "C", "C", "C", "C", "C", "C", "C", "C", "C", "C", "C", "C", "C", "C", "C", "C", "C", "C", "C", "C", "C", "C", "C", "C", "C", "C", "C", "C", "C", "C", "C", "C", "C", "C", "C", "C", "C", "C", "C", "C", "C", "C", "C", "C", "C", "C", "C", "C", "C", "C", "C", "C", "C", "C", "C", "C", "C", "C", "C"], "positions_A": [[-11.545, -0.365, 17.586], [-11.545, 1.078, 17.586], [-9.045, -0.365, 17.583], [-9.046, 1.078, 17.577], [-10.295, 1.8, 17.577], [-10.295, 3.244, 17.575], [-11.544, 3.965, 17.582], [-11.544, 5.408, 17.586], [-7.796, 1.8, 17.573], [-7.795, 3.242, 17.57], [-9.045, 3.964, 17.571], [-9.044, 5.408, 17.579], [-10.295, 6.129, 17.584], [-10.295, 7.572, 17.588], [-5.296, 1.8, 17.583], [-5.296, 3.242, 17.584], [-6.546, 3.964, 17.577], [-6.545, 5.407, 17.584], [-7.795, 6.129, 17.582], [-7.796, 7.572, 17.587], [-5.296, 6.129, 17.585], [-5.296, 7.572, 17.588], [-6.546, 8.293, 17.585], [-6.546, 9.736, 17.582], [0.076, 0.026, 14.196], [-0.501, 2.357, 14.182], [-2.232, 0.692, 14.192], [-3.961, -0.974, 14.186], [-5.692, -2.638, 14.18], [-1.077, 4.688, 14.188], [-2.808, 3.023, 14.182], [-4.538, 1.358, 14.182], [-6.268, -0.307, 14.179], [-1.654, 7.019, 14.202], [-3.384, 5.354, 14.186], [-5.115, 3.689, 14.184], [-6.845, 2.024, 14.194], [-6.461, 3.356, 14.194], [-7.038, -2.971, 14.185], [-1.27, -0.307, 14.202], [-3.0, 6.685, 14.194], [-4.73, 5.021, 14.183], [-0.116, 3.689, 14.181], [-1.847, 2.024, 14.186], [-3.577, 0.358, 14.187], [-5.307, -1.307, 14.177], [-0.692, 6.02, 14.199], [-2.423, 4.355, 14.186], [-4.154, 2.69, 14.183], [-5.884, 1.025, 14.184], [0.0, 0.0, 10.871], [-0.577, 2.331, 10.871], [-2.307, 0.666, 10.871], [-4.037, -0.999, 10.871], [-5.768, -2.664, 10.871], [-1.154, 4.662, 10.871], [-2.884, 2.997, 10.871], [-4.614, 1.332, 10.871], [-6.345, -0.333, 10.871], [-1.73, 6.993, 10.871], [-3.461, 5.328, 10.871], [-5.191, 3.663, 10.871], [-6.922, 1.998, 10.871], [-0.384, 7.326, 10.871], [-0.961, 0.999, 10.871], [-2.692, -0.666, 10.871], [-4.422, -2.331, 10.871], [-6.152, 4.662, 10.871], [-1.538, 3.33, 10.871], [-3.268, 1.665, 10.871], [-4.999, 0.0, 10.871], [-6.729, -1.665, 10.871], [-2.115, 5.661, 10.871], [-3.845, 3.996, 10.871], [-5.576, 2.331, 10.871], [-7.306, 0.666, 10.871], [0.0, 0.0, 7.544], [-0.577, 2.331, 7.544], [-2.307, 0.666, 7.544], [-4.037, -0.999, 7.544], [-5.768, -2.664, 7.544], [-1.154, 4.662, 7.544], [-2.884, 2.997, 7.544], [-4.614, 1.332, 7.544], [-6.345, -0.333, 7.544], [-1.73, 6.993, 7.544], [-3.461, 5.328, 7.544], [-5.191, 3.663, 7.544], [-6.922, 1.998, 7.544], [-6.537, 3.33, 7.544], [-7.114, -2.997, 7.544], [-1.346, -0.333, 7.544], [-3.076, 6.66, 7.544], [-4.807, 4.995, 7.544], [-0.192, 3.663, 7.544], [-1.923, 1.998, 7.544], [-3.653, 0.333, 7.544], [-5.383, -1.332, 7.544], [-0.769, 5.994, 7.544], [-2.499, 4.329, 7.544], [-4.23, 2.664, 7.544], [-5.96, 0.999, 7.544]]}}], "notes_on_the_results": {"notes": ["in the first cell, the learned potential slid the contact's top layer out of its crystal's stacking, and DFT left it 1.3 Å out without trying the crystal's own, so the barriers and the step in the vacuum level include any change that this makes in the contact"]}, "run_times": ["starting structure from the learned potential PET-MAD, 2 runs (8 to 102 atoms): 20 to 101 s each on 16 vCPUs (AMD EPYC).", "r²SCAN+rVV10 relaxation in our DFT code (8 atoms): 22 s on 16 vCPUs (AMD EPYC).", "r²SCAN+rVV10 single point in our DFT code (8 atoms): 8 s on 16 vCPUs (AMD EPYC).", "r²SCAN+rVV10 single points on the whole and its two parts in our DFT code (8 atoms): 12 s on 16 vCPUs (AMD EPYC).", "r²SCAN+rVV10 relaxation in our DFT code (102 atoms): 126 s on 60 vCPUs (AMD EPYC).", "r²SCAN+rVV10 single point in our DFT code (102 atoms): 74 s on 60 vCPUs (AMD EPYC).", "r²SCAN+rVV10 single points on the whole and its two parts in our DFT code (102 atoms): 28 s on 60 vCPUs (AMD EPYC)."]}